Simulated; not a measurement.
{"formula": "LaGeS3", "space_group": "Pna2_1", "property": "band gap", "method": {"name": "HSE06, without phonons or spin–orbit coupling", "program": "dft", "known_error": "In our tests HSE06 closed several narrow gaps, of up to 0.3 eV, and an optical one of 0.75 eV. A zero can also be false where the real crystal has a lower symmetry."}, "notes": ["The calculation keeps the crystal's symmetry, so it could miss a gap that needs orbitals or charges to order, or atoms to pair."], "caution": "The crystal's structure or ground state is in some doubt; see the notes after the results.", "structure": {"cell": {"a": 7.864, "b": 6.453, "c": 9.048}, "sites": [["La", "4a", 0.109, 0.0409, 0], ["Ge", "4a", 0.0677, 0.5248, 0.2286], ["S", "4a", 0.0275, 0.4024, 0.4844], ["S", "4a", 0.1728, 0.8377, 0.2982], ["S", "4a", 0.1862, 0.8395, 0.6944]], "relaxed_in": "r²SCAN", "starting_structure": "a calculated one from the Alexandria database"}, "values": {"band_gap_eV": 0.0}, "ground_state": {"method": "r²SCAN", "program": "dft", "energy_above_hull_meV_per_atom": 122, "band_gap_eV": 0.0, "magnetic_order": "none"}, "notes_on_the_results": {"notes": ["The valence and conduction bands overlap, by at least 0.03 eV.", "The remaining notes are on the crystal's structure and ground state.", "Another structure of this formula, one from Alexandria in space group P2_1/c, lies 101 meV per atom below the crystal.", "The ground state's bands, in r²SCAN, touch or overlap only slightly, and that functional can close a real gap."]}, "run_times": {"this_property": ["HSE06 single point with band energies (20 atoms, 54 k-points, bands at 8 k-points): 57 s on 32 vCPUs (AMD EPYC)."]}}